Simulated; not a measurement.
{"formula": "Mg3ZnV8O16", "space_group": "C2", "property": "lattice thermal conductivity", "of": {"temperature_K": 600}, "method": {"name": "the phonons' Boltzmann equation with three-phonon, four-phonon and isotope scattering but none by spins, and wave-like tunnelling between branches, on forces from r²SCAN+U", "program": "The DFT code, phono3py 4.13 and FourPhonon 1.3, with our own scripts for the force constants", "known_error": "In our test of r²SCAN near 300 K on 44 crystals that are bonded in three dimensions, it lay typically 13% above single crystals' measured values and 50% above polycrystals', and one in ten was off by a factor of 2. None of those was a metal or a magnet, or held hydrogen."}, "notes": ["Mg and Zn are ordered here on sites with like surroundings, over which a real sample may mix them at random. The conductivity is the ordered model's. Scattering by disorder is left out, so the disordered alloy's may be several times lower, above all where it mixes unlike masses.", "The conductivity is a mean over directions, for the perfect lattice as it is at 0 K, whether or not that survives to this temperature.", "The force constants were fitted to the forces in 70 randomly displaced supercells, with Born charges found by perturbation theory with PBEsol+U, on the crystal as relaxed in that, with a U of 2.4 eV on V.", "The forces are those of the antiferromagnetic state that was calculated, at 0 K. Heat that the spins carry is left out, and so is their scattering of phonons. That scattering would lower the lattice's part, above all where the spins are disordered. In our test at 300 K, MnF₂, MnO and MnTe, and NiO and Fe₂O₃ with a U, came out at 0.7 to 1.4 times their measured conductivities, but Cr₂O₃ at 3.4 times.", "The strongest bonds set the cubic forces' share, which says little of a loosely held atom.", "The carriers' medians are weighted by the heat that each mode carries, and that of the free path needn't be the product of the other two. These medians follow whichever modes still carry the heat, so more scattering can raise them.", "Branches are counted from the lowest at each wavevector.", "The phonons' mesh has 250 wavevectors, and a listed mode's share of the heat is that of all its equivalent wavevectors together. The modes nearest Γ also stand for the longer waves that the mesh misses, so their shares, and those of the lowest frequencies, depend on the mesh.", "Tunnelling between branches is in the conductivity, and is left out of the shares of the heat and of the medians.", "But for a few atoms, the crystal's cell is nearly 2 copies of a smaller one.", "The smaller cell's bands and phonon branches are folded into this one's zone, so a gap may be direct, or a state or mode lie at Γ, only by that folding.", "An element's sites are numbered in the order in which the structure lists them.", "The heat capacity and the diffusivity too are the vibrations' alone.", "Wavevectors q are in the reciprocal axes of the conventional cell.", "The remaining notes are on the crystal's structure and ground state.", "In our tests on oxides, the gap in r²SCAN with a U missed measured ones by 0.5 eV on average, and was about as often too wide as too narrow.", "r²SCAN+U can choose the wrong magnetic order, or give one to a crystal that really has none.", "With a U, an order of the d orbitals can distort a crystal far more than it really does."], "structure": {"cell": {"a": 8.468, "b": 8.34, "c": 8.468, "beta": 90}, "sites": [["Mg", "2a", 0, 0, 0], ["Mg", "4c", 0.2499, 0.2499, 0.749], ["Zn", "2b", 0, 0.4998, 0.5], ["V", "4c", 0.124, 0.1249, 0.3745], ["V", "4c", 0.1238, 0.3755, 0.1258], ["V", "4c", 0.1241, 0.625, 0.874], ["V", "4c", 0.1239, 0.8753, 0.6252], ["O", "4c", 0.1115, 0.8857, 0.3807], ["O", "4c", 0.1118, 0.3854, 0.8806], ["O", "4c", 0.1196, 0.1146, 0.611], ["O", "4c", 0.12, 0.615, 0.1111], ["O", "4c", 0.1307, 0.1357, 0.1385], ["O", "4c", 0.1308, 0.6353, 0.6381], ["O", "4c", 0.1389, 0.3649, 0.3702], ["O", "4c", 0.1388, 0.8648, 0.8693]], "relaxed_in": "r²SCAN+U (U = 1 eV on V)", "starting_structure": "a guess, made by putting other elements into another crystal's structure, and relaxing or resizing it with learned potentials"}, "values": {"conductivity_W_per_m_K": 11, "conductivity_by_axis_W_per_m_K": {"a": 11, "b": 11, "c": 11}, "isotopically_pure_conductivity_W_per_m_K": 11, "conductivity_in_100_nm_grains_W_per_m_K": 6.3, "conductivity_by_axis_within_one_100_nm_grain_W_per_m_K": {"a": 6.2, "b": 6.5, "c": 6.1}, "frequency_below_which_heat_is_carried_in_100_nm_grains_cm-1": {"50%": 94, "90%": 211}, "percent_of_heat_by_the_lowest_three_branches_in_100_nm_grains": 73, "lattice_thermal_diffusivity_mm2_per_s": 3.1, "isochoric_heat_capacity_MJ_per_m3_K": 3.57, "heat_carriers": {"median_free_path_nm": 80, "median_speed_km_per_s": 4.1, "median_lifetime_ps": 14, "percent_of_heat_capacity_that_carries_half_the_heat": 0.44}, "frequency_below_which_heat_is_carried_cm-1": {"50%": 75, "90%": 134}, "percent_of_heat_by_frequency_cm-1": {"0 to 50": 28, "50 to 75": 21, "75 to 100": 22, "100 to 125": 15, "125 to 150": 6, "150 to 175": 1, "175 to 200": 1, "200 to 225": 1, "over 225": 5}, "percent_of_heat_by_branch": {"1": 27, "2": 35, "3": 22, "4": 5, "5": 3, "6": 1, "7 to 84": 8}, "modes_that_carry_the_most_heat": [{"branch": 2, "at": "q = (0, 1/5, 0)", "equivalent_wavevectors": 2, "frequency_cm-1": 37, "speed_km_per_s": 4.5, "lifetime_ps": 74, "percent_of_heat": 3.0}, {"branch": 1, "at": "q = (1/5, 0, 0)", "equivalent_wavevectors": 2, "frequency_cm-1": 33, "speed_km_per_s": 4.2, "lifetime_ps": 87, "percent_of_heat": 3.0}, {"branch": 2, "at": "q = (1/5, 0, 0)", "equivalent_wavevectors": 2, "frequency_cm-1": 36, "speed_km_per_s": 4.5, "lifetime_ps": 76, "percent_of_heat": 3.0}, {"branch": 1, "at": "q = (0, 0, 1/5)", "equivalent_wavevectors": 2, "frequency_cm-1": 32, "speed_km_per_s": 4.2, "lifetime_ps": 87, "percent_of_heat": 3.0}, {"branch": 2, "at": "q = (0, 0, 1/5)", "equivalent_wavevectors": 2, "frequency_cm-1": 36, "speed_km_per_s": 4.5, "lifetime_ps": 75, "percent_of_heat": 3.0}, {"branch": 1, "at": "q = (0, 1/5, 0)", "equivalent_wavevectors": 2, "frequency_cm-1": 36, "speed_km_per_s": 4.5, "lifetime_ps": 70, "percent_of_heat": 2.8}, {"branch": 2, "at": "q = (1/5, 1/5, 0)", "equivalent_wavevectors": 4, "frequency_cm-1": 49, "speed_km_per_s": 4.3, "lifetime_ps": 42, "percent_of_heat": 2.6}, {"branch": 3, "at": "q = (1/5, 1/5, 0)", "equivalent_wavevectors": 4, "frequency_cm-1": 89, "speed_km_per_s": 7.5, "lifetime_ps": 13, "percent_of_heat": 2.5}], "heat_capacity_weighted_anharmonic_linewidth_percent_of_frequency": 1.9, "cubic_forces_at_classical_thermal_displacements_percent_of_harmonic": 23, "four_phonon_percent_of_heat_carrying_phonons_scattering": 7, "tunnelling_percent_of_conductivity": 7}, "ground_state": {"method": "r²SCAN+U", "program": "dft", "energy_above_hull_meV_per_atom": 0, "magnetic_order": "antiferromagnetic"}, "notes_on_the_results": {"notes": ["The conductivity would be 7% higher without four-phonon scattering, and unchanged in the relaxation-time approximation.", "Our own correction for the longest sound waves, which phono3py's mesh samples poorly, gives 17% of the conductivity.", "The grains' walls are taken to scatter every phonon. The conductivity in grains includes 0.82 W/(m K) of tunnelling, which was calculated again with the walls' scattering added to the modes' widths. The values by axis within one grain include tunnelling.", "Tunnelling isn't calculated again for the mean values without four-phonon scattering and with one isotope of each element, but is held at 0.81 W/(m K).", "By the fitted force constants, the lowest optical mode at Γ is 135 cm⁻¹, with 39% of its kinetic energy on V (13% on V3), 31% on Zn and 20% on O; and the lowest mode of the waves that double the cell, at q = (0, 0, 1/2), is 78 cm⁻¹, with 50% of its kinetic energy on V (17% on V2 and 17% on V3), 30% on O and 12% on Zn. A mode can be low because its atoms are heavy, so these shares needn't show which atom is held most loosely.", "A separate calculation of its harmonic spectrum, by frozen waves, found no imaginary mode at its own wavevectors.", "The remaining notes are on the crystal's structure and ground state.", "The crystal's structure is within 0.1 Å of space group C222.", "The crystal's relaxation began in space group P-4m2 with 28 atoms in the primitive cell, and didn't keep that symmetry."]}, "run_times": {"this_property": ["Drawing of randomly displaced supercells: 10 s on 4 vCPUs (Intel Xeon).", "r²SCAN+U single point, 73 runs (spin-polarised): from 2.8 min (224 atoms, 2 k-points) to 32 min (224 atoms, 4 k-points) on 16 vCPUs, summing to 15 h.", "r²SCAN+U single point (280 atoms, 2×2×2 k-mesh, spin-polarised): 28 min on 32 vCPUs (Intel Xeon).", "PBEsol+U single point, 2 runs (56 atoms, 3×3×3 k-mesh, spin-polarised): 32 to 43 s each on 16 vCPUs (Intel Xeon).", "PBEsol+U search for the lowest filling of the orbitals (56 atoms, 4 k-points, spin-polarised, light settings): 2.1 min on 16 vCPUs (Intel Xeon).", "PBEsol+U relaxation, 2 runs (56 atoms, spin-polarised): 2.1 min (3×3×3 k-mesh, 8 steps) and 2.7 min (90 k-points, 2 steps) on 16 vCPUs (Intel Xeon).", "PBEsol+U single point with band energies, 3 runs (56 atoms, 90 k-points, spin-polarised): from 95 s (bands at 14 k-points) to 6.8 min (bands at 54 k-points) on 16 vCPUs (Intel Xeon), summing to 10 min.", "PBEsol+U DFPT permittivity and Born charges with their ground state (56 atoms, 36 k-points, further k-points of its own for the field's response, spin-polarised): 22 min on 16 vCPUs (Intel Xeon).", "phono3py and FourPhonon, phonon Boltzmann transport with three-phonon scattering and randomly sampled four-phonon processes, after a fit of force constants to given forces (28 atoms, 250 three-phonon q-points): 21 min on 32 vCPUs (Intel Xeon).", "Together these used 274 vCPU-hours."]}}